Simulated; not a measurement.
{"formula": "LiCaBi", "space_group": "P-62m", "property": "spin–orbit splittings at the band edges", "method": {"name": "r²SCAN with spin–orbit coupling", "program": "dft", "known_error": "In our tests on 11 semiconductors with no atom heavier than tellurium, r²SCAN's split-off energies were typically 5% under the measured ones (in Carrier and Wei, arXiv:cond-mat/0403409), while its gaps are usually too narrow, and its spin splittings have had only one test against measurement (Sakano et al., arXiv:1205.3005)."}, "notes": ["The bands, and so the gap, were made self-consistent with spin–orbit coupling, with no atom moved.", "The remaining notes are on the crystal's structure and ground state.", "The ground state's two gaps alone don't show whether spin–orbit coupling has inverted the bands.", "Without spin–orbit coupling, the gap in r²SCAN+rVV10 of a compound of Pb, Bi or Po can be far wider than the real one, as it is in PbTe and Bi₂Te₃.", "With spin–orbit coupling a gap in r²SCAN+rVV10 is usually too narrow, unless the bands are inverted, so it needn't be nearer the real one than the gap without."], "caution": "Some of these results are doubtful; see the notes after them.", "structure": {"cell": {"a": 7.661, "c": 4.626}, "sites": [["Li", "3f", 0.2365, 0, 0], ["Ca", "3g", 0.5748, 0, 0.5], ["Bi", "1b", 0, 0, 0.5], ["Bi", "2c", "1/3", "2/3", 0]], "relaxed_in": "r²SCAN+rVV10", "starting_structure": "a calculated one from the Open Quantum Materials Database"}, "values": {"r²SCAN_gap_without_the_coupling_eV": 1.1, "r²SCAN_gap_with_the_coupling_eV": 0.58, "valence_top_at": "Γ", "conduction_bottom_at": "Γ", "valence_spin_splitting_meV": 0, "valence_spin_splitting_coefficient_α_eV_Å": "under 0.05", "conduction_spin_splitting_meV": 0, "conduction_spin_splitting_coefficient_α_eV_Å": "under 0.05"}, "ground_state": {"method": "r²SCAN+rVV10", "program": "dft", "energy_above_hull_meV_per_atom": 6, "magnetic_order": "none"}, "notes_on_the_results": {"notes": ["In so narrow a gap the coupling may have inverted the bands, which this calculation doesn't check.", "Without the coupling, the valence edge at Γ has three levels within 67 meV. With it, the second pair of levels there lies 71 meV lower than the first, and the third 1.48 eV lower. The closest fit to one threefold level has a split-off energy of 1.44 eV. That doesn't count as a value, since without the coupling another level lies 985 meV lower, and the coupling here may be strong enough to mingle the two.", "Without the coupling, the conduction edge isn't a threefold level that lies clear of the other bands, so it gets no split-off energy.", "Spins at the valence edge: the band's two branches lie within 1 meV of each other. Near Γ they have no splitting that is linear in k, or one with a coefficient under 0.05 eV Å.", "Spins at the conduction edge: the band's two branches lie within 1 meV of each other. Near Γ they have no splitting that is linear in k, or one with a coefficient under 0.05 eV Å.", "The remaining notes are on the crystal's structure and ground state.", "The crystal lies 6 meV per atom above another structure of this formula, one from the Materials Project in space group Pnma."]}, "run_times": {"this_property": ["r²SCAN single point, 2 runs (9 atoms): 6 s (45 k-points) and 23 s (200 k-points) on 4 vCPUs (Intel Xeon).", "r²SCAN single point with band energies, 2 runs (9 atoms, 45 k-points): 9 s (bands at 3 k-points) and 26 s (bands at 47 k-points) on 4 vCPUs (Intel Xeon).", "r²SCAN+SOC single point with band energies (9 atoms, 45 k-points, with a search for the band edges over many further k-points): 25 s on 16 vCPUs (Intel Xeon).", "Together these used 11 vCPU-minutes."]}}